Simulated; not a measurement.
{"formula": "PrFeO3", "space_group": "Pnma", "property": "orbital make-up of the electronic states", "method": {"name": "r²SCAN+U (U = 2.5 eV on Fe), with Löwdin's projections of the states", "program": "our DFT code", "known_error": "In our tests on eleven compounds of Cr to Ni, VASP's U, which acts on other orbitals than our DFT code's, gave the d states 1 to 9 points more of the valence edge, in one made the lowest empty state another band's, and moved the d states' centre up by up to 0.4 eV and the anion's p down by up to 0.6 in the five where those were compared, while another choice of orbitals often changes a share by 10 to 60% of itself."}, "notes": ["Our DFT code projects the states on free atoms' orbitals, made orthogonal by Löwdin's method, and our own script averages over energy, so counts and shares are approximate.", "A shell's centre is the mean energy of the middle 80% of its filled states, over all its element's atoms, and its marks are the means around their 10% and 90% points. Its count includes its share of the bonds, so a formally empty shell has one too.", "What a shell has below the lowest energy that is counted, as in the 2s bands of N, O and F, is left out, so its count can be short.", "Energies are from the valence-band top, and states are counted down to −12 eV. A shell may have gaps between its marks, so its centre is a mean and needn't be a level. Weight in a distant band can pull a mark far out, and the centre too.", "The U lowers the filled states of the shell that it acts on and raises the empty ones, so these figures depend on its size.", "The shares of the highest filled and the lowest empty state are means over any states that are degenerate with them. Those within 0.3 eV can differ, since a flatter band nearby can outweigh that state.", "The rest of the states lies in shells that aren't named, such as most elements' outer s, or in no orbital, as between the atoms. Most metals' empty p shells aren't projected on, so their neighbours' counts and shares take in part of that weight.", "The d shell of Pr is wide enough to take in part of the neighbours' states, so its weight in the filled states can be too high.", "The remaining notes are on the crystal's structure and ground state.", "Pr is calculated as trivalent, with its 4f electrons held in the core, so their moment and levels are left out. Its PAW file is pslibrary's, regenerated with an added f projector that was set by agreement with VASP.", "Pr's filled 4f level can really lie above the anions' bands, and narrow the gap greatly.", "In our tests on oxides, the gap in r²SCAN with a U missed measured ones by 0.5 eV on average, and was about as often too wide as too narrow.", "r²SCAN+U can choose the wrong magnetic order, or give one to a crystal that really has none."], "values": {"filled_shells": {"Pr 5d": {"electrons_per_atom": 1.2, "centre_eV": -2.98, "lower_mark_eV": -5.2, "upper_mark_eV": -1.4}, "Fe 3d": {"electrons_per_atom": 5.7, "centre_eV": -5.46, "lower_mark_eV": -6.5, "upper_mark_eV": -1.5}, "O 2p": {"electrons_per_atom": 5.0, "centre_eV": -2.46, "lower_mark_eV": -5.1, "upper_mark_eV": -0.8}}, "shares_within_0.3_eV_of_the_valence_band_top_percent": {"O 2p": 77, "Fe 3d": 18, "Pr 5d": 2, "the rest": 4}, "shares_within_0.3_eV_of_the_conduction_band_bottom_percent": {"Fe 3d": 88, "O 2p": 8, "Pr 5d": 3, "the rest": 1}, "shares_of_the_highest_filled_state_percent": {"O 2p": 79, "Fe 3d": 17, "Pr 5d": 1, "the rest": 3}, "shares_of_the_lowest_empty_state_percent": {"Fe 3d": 83, "Pr 5d": 9, "O 2p": 6, "the rest": 2}}, "structure": {"cell": {"a": 5.612, "b": 7.827, "c": 5.503}, "sites": [["Pr", "4c", 0.0463, 0.25, 0.489], ["Fe", "4a", 0, 0, 0], ["O", "4c", 0.4794, 0.25, 0.5824], ["O", "8d", 0.2106, 0.5442, 0.711]], "relaxed_in": "r²SCAN+U (U = 2.5 eV on Fe)", "starting_structure": "a measured one from the Crystallography Open Database"}, "ground_state": {"method": "r²SCAN+U", "program": "our DFT code", "energy_above_hull_meV_per_atom": 0, "magnetic_order_without_4f_moments": "antiferromagnetic"}, "run_times": {"this_property": ["Our DFT code, r²SCAN+U single point with density of states (20 atoms, 100 k-points, 700-point k-mesh for the density of states, spin-polarised): 87 s on 16 vCPUs (AMD EPYC)."]}}